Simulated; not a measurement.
{"formula": "Hg2Ni2OF6", "space_group": "Fd-3m", "property": "shifts of the vibrations at Γ with pressure", "method": {"name": "harmonic modes at Γ, from force constants by displacements in r²SCAN+U, in cells with 2% less and more volume, with the shape and atoms relaxed, in the same magnetic order", "program": "The DFT code, with our own scripts for the modes and their slopes", "known_error": "We haven't tested a magnet's slopes against measurement, but in 14 insulators without moments, half of 62 measured slopes, all under 10 cm⁻¹ per GPa, were met within 0.4."}, "notes": ["A Grüneisen parameter is −d ln ν/d ln V, and a slope is that times the frequency over the bulk modulus, both at zero pressure and 0 K.", "In our tests, two codes' Grüneisen parameters differed by up to 0.15 for lines above 170 cm⁻¹, and mostly by up to 0.4 for those from 90 to 150, and none under 90 was compared. For a line near 90 cm⁻¹ that pressure softens fast, they were −5.9 and −4.4.", "Polar modes are taken at their transverse frequencies.", "The magnetic order lowers the symmetry, and so splits some lines. Their means are given.", "The values leave out spin–orbit coupling.", "The remaining notes are on the crystal's structure and ground state.", "In our tests on five chlorides and bromides, the gap in r²SCAN with a U was up to 1.5 eV too narrow. We have tested no fluoride, whose gap may be several eV too narrow.", "With spin–orbit coupling a gap in r²SCAN+U is usually too narrow, so it needn't be nearer the real one than the gap without.", "r²SCAN+U can choose the wrong magnetic order, or give one to a crystal that really has none."], "values": {"highest_mode_slope_cm-1_per_GPa": 6.3, "highest_mode_gruneisen_parameter": 1.46, "least_gruneisen_parameter_of_modes_from_50_cm-1": 0.5, "modes": [{"frequency_cm-1": 59, "symmetry": "T2u", "allowed_in": "neither Raman nor infrared", "gruneisen_parameter": 1.9, "slope_cm-1_per_GPa": 0.9, "kinetic_energy_and_motion": "Hg 98%"}, {"frequency_cm-1": 77, "symmetry": "T1u", "allowed_in": "infrared", "gruneisen_parameter": 1.0, "slope_cm-1_per_GPa": 0.6, "kinetic_energy_and_motion": "Hg 60%, Ni 23%"}, {"frequency_cm-1": 79, "symmetry": "Eu", "allowed_in": "neither Raman nor infrared", "gruneisen_parameter": 0.5, "slope_cm-1_per_GPa": 0.4, "kinetic_energy_and_motion": "Hg 88%"}, {"frequency_cm-1": 101, "symmetry": "T1u", "allowed_in": "infrared", "gruneisen_parameter": 2.2, "slope_cm-1_per_GPa": 1.9, "kinetic_energy_and_motion": "Hg 69%, Ni 19%"}, {"frequency_cm-1": 146, "symmetry": "T1g", "allowed_in": "neither Raman nor infrared", "gruneisen_parameter": 1.6, "slope_cm-1_per_GPa": 2.0, "kinetic_energy_and_motion": "F 100%"}, {"frequency_cm-1": 156, "symmetry": "T2u", "allowed_in": "neither Raman nor infrared", "gruneisen_parameter": 0.9, "slope_cm-1_per_GPa": 1.2, "kinetic_energy_and_motion": "Ni 63%, F 35%"}, {"frequency_cm-1": 159, "symmetry": "A2u", "allowed_in": "neither Raman nor infrared", "gruneisen_parameter": 1.6, "slope_cm-1_per_GPa": 2.2, "kinetic_energy_and_motion": "Hg 100%"}, {"frequency_cm-1": 174, "symmetry": "Eu", "allowed_in": "neither Raman nor infrared", "gruneisen_parameter": 1.64, "slope_cm-1_per_GPa": 2.4, "kinetic_energy_and_motion": "F 61%, Ni 28%"}, {"frequency_cm-1": 187, "symmetry": "T2g", "allowed_in": "Raman", "gruneisen_parameter": 1.44, "slope_cm-1_per_GPa": 2.3, "kinetic_energy_and_motion": "F 91%"}, {"frequency_cm-1": 198, "symmetry": "T1u", "allowed_in": "infrared", "gruneisen_parameter": 1.07, "slope_cm-1_per_GPa": 1.8, "kinetic_energy_and_motion": "F 53%, Ni 44%"}, {"frequency_cm-1": 215, "symmetry": "Eg", "allowed_in": "Raman", "gruneisen_parameter": 1.95, "slope_cm-1_per_GPa": 3.5, "kinetic_energy_and_motion": "F 100%"}, {"frequency_cm-1": 226, "symmetry": "T2g", "allowed_in": "Raman", "gruneisen_parameter": 1.82, "slope_cm-1_per_GPa": 3.5, "kinetic_energy_and_motion": "F 77%, O 23%"}, {"frequency_cm-1": 229, "symmetry": "T1u", "allowed_in": "infrared", "gruneisen_parameter": 0.7, "slope_cm-1_per_GPa": 1.4, "kinetic_energy_and_motion": "F 89%"}, {"frequency_cm-1": 232, "symmetry": "T2u", "allowed_in": "neither Raman nor infrared", "gruneisen_parameter": 0.98, "slope_cm-1_per_GPa": 1.9, "kinetic_energy_and_motion": "F 80%, Ni 20%"}, {"frequency_cm-1": 284, "symmetry": "A2u", "allowed_in": "neither Raman nor infrared", "gruneisen_parameter": 0.74, "slope_cm-1_per_GPa": 1.8, "kinetic_energy_and_motion": "Ni 96%"}, {"frequency_cm-1": 301, "symmetry": "A2u", "allowed_in": "neither Raman nor infrared", "gruneisen_parameter": 1.53, "slope_cm-1_per_GPa": 3.9, "kinetic_energy_and_motion": "F 96%"}, {"frequency_cm-1": 331, "symmetry": "T1u", "allowed_in": "infrared", "gruneisen_parameter": 1.58, "slope_cm-1_per_GPa": 4.4, "kinetic_energy_and_motion": "Ni 63%, F 29%; stretches Ni–F"}, {"frequency_cm-1": 342, "symmetry": "A1g", "allowed_in": "Raman", "gruneisen_parameter": 1.2, "slope_cm-1_per_GPa": 3.5, "kinetic_energy_and_motion": "F 100%"}, {"frequency_cm-1": 350, "symmetry": "Eu", "allowed_in": "neither Raman nor infrared", "gruneisen_parameter": 1.51, "slope_cm-1_per_GPa": 4.5, "kinetic_energy_and_motion": "Ni 66%, F 33%; stretches Ni–F"}, {"frequency_cm-1": 373, "symmetry": "T2g", "allowed_in": "Raman", "gruneisen_parameter": 1.49, "slope_cm-1_per_GPa": 4.7, "kinetic_energy_and_motion": "O 68%, F 32%"}, {"frequency_cm-1": 392, "symmetry": "T1g", "allowed_in": "neither Raman nor infrared", "gruneisen_parameter": 2.13, "slope_cm-1_per_GPa": 7.0, "kinetic_energy_and_motion": "F 100%; stretches Ni–F"}, {"frequency_cm-1": 412, "symmetry": "T1u", "allowed_in": "infrared", "gruneisen_parameter": 1.67, "slope_cm-1_per_GPa": 5.8, "kinetic_energy_and_motion": "O 86%"}, {"frequency_cm-1": 459, "symmetry": "T1u", "allowed_in": "infrared", "gruneisen_parameter": 2.01, "slope_cm-1_per_GPa": 7.8, "kinetic_energy_and_motion": "F 79%, Ni 20%; stretches Ni–F"}, {"frequency_cm-1": 488, "symmetry": "T2u", "allowed_in": "neither Raman nor infrared", "gruneisen_parameter": 2.01, "slope_cm-1_per_GPa": 8.3, "kinetic_energy_and_motion": "F 83%, Ni 17%; stretches Ni–F"}, {"frequency_cm-1": 513, "symmetry": "T2g", "allowed_in": "Raman", "gruneisen_parameter": 1.46, "slope_cm-1_per_GPa": 6.3, "kinetic_energy_and_motion": "F 100%; stretches Ni–F"}], "bulk_modulus_GPa": 118}, "structure": {"origin_choice": 2, "cell": {"a": 10.363}, "sites": [["Hg", "16c", 0, 0, 0], ["Ni", "16d", 0.5, 0.5, 0.5], ["O", "8a", 0.125, 0.125, 0.125], ["F", "48f", 0.426, 0.125, 0.125]], "relaxed_in": "r²SCAN+U (U = 2.4 eV on Ni)", "starting_structure": "a measured one from the Crystallography Open Database"}, "ground_state": {"method": "r²SCAN+U", "program": "dft", "energy_above_hull_meV_per_atom": 0, "magnetic_order": "antiferromagnetic"}, "notes_on_the_results": {"notes": ["A separate calculation of its harmonic spectrum, by frozen waves, found no imaginary mode at its own wavevectors."]}, "run_times": {"this_property": ["r²SCAN+U relaxation in a fixed cell, 5 runs (22 atoms, 5×5×5 k-mesh, spin-polarised): from 17 s (1 step) to 33 s (3 steps) on 16 vCPUs (AMD EPYC), summing to 2.1 min.", "r²SCAN+U finite-difference Γ-point phonons with their ground state, 4 runs (22 atoms, spin-polarised): from 9.0 min (75 k-points) to 61 min (7×7×7 k-mesh) on 16 vCPUs (Intel Xeon), summing to 2.9 h.", "Together these used 47 vCPU-hours."]}}